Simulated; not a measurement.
{"material": "amorphous Nd₂Si₂O₇ on GaN", "family": "amorphous insulators on GaN and silicon carbide", "design": {"channel": "GaN", "host": "Si", "guest": "Nd", "share": 0.5, "nitrogen": 0}, "what": "one periodic stack of amorphous Nd₂Si₂O₇ and GaN(0001), with two interfaces", "formula": "Ga120Nd20H18N120O79Si20", "method": "Quenched from the melt with the learned potential PET-MAD, and partly relaxed in r²SCAN (our DFT code) with the channel's inner planes held. The barriers use this stack's line-up, HSE06 edges for the channel, and dielectric-dependent PBE0 edges for the vibrating glass. The channel is two mirrored halves, whose backs are capped with hydrogen and face each other across a gap.", "check_against_measurements": {"summary": "Barriers for holes were compared with 18 photoemission values from three groups, mostly of simple oxides on GaN. A change of insulator within one group's values was 0.63 eV off, against 1.03 eV for predicting no change, but among the metal oxides alone it was hardly better than predicting no change. Barriers for electrons failed the same check (1.6 eV off, no better than no change), and oxynitrides, the interface's own dipole and the other properties are unchecked.", "properties": {"barrier for holes": {"bar": "missed, with an error in a change of 0.63 eV, where 0.5 was allowed and predicting no change gives 1.03", "least_change_taken_as_resolved": "0.65 eV"}}, "failed": {"barrier for electrons": "an error in a change of 1.63 eV, against a bar of 0.50 and 1.60 for predicting no change"}}, "known_limit": "Against 12 measured cases on GaN and SiC, ten of this method's conduction edges were within about 0.8 eV, as often high as low. MgO's was about 3 eV too low, and that of an oxide of Al and Ti 1.5 eV too high. So a change in the barrier for electrons between insulators was no better than predicting none. Where our DFT code holds a lanthanide's 4f shell in the core, it uses pslibrary's PAW files with an added f projector. That projector was set by agreement with VASP, so a repeat in VASP isn't wholly independent.", "caveats": ["The learned potential treated Nd as La. DFT has Nd with its 4f shell in the core, so the edges leave out any 4f levels.", "By our own rule, a cell is partly crystallised if its cations' strongest Bragg peak is over half a perfect crystal's. Glassy ones have 0.15 to 0.4 of it, and some lie between.", "The hybrid's gaps of these glasses can miss those of real films by about 2 eV either way. Silica's is 9.9 eV against a measured 8.9 (Afanas'ev and Stesmans, 2000), and MgO's barriers on GaN are 2.3 eV for holes and 0.1 for electrons, against a measured 1.2 and 2.8 (Supardan and colleagues, 2019)."], "against_photoemission": "This very pair wasn't compared. In the check's SiO₂ on GaN, the barrier for holes is within 0.1 eV of the median of 2 series of measurements (whose values span 1.2 eV). This design may miss by another amount.", "quench_ps": 13.8, "partly_crystallised": false, "strongest_bragg_peak_of_the_cations": 0.198, "barriers_ev": {"electrons": 2.882, "holes": 0.654}, "r2scan_gap_at_one_k_point_ev": 1.488, "largest_force_left_ev_angstrom": 0.129, "structure_from_learned_potential": {"lattice_angstrom": [[9.567, 5.524, 0.0], [-9.567, 5.524, 0.0], [0.0, 0.0, 47.508]], "sites_fractional": [["Ga", 0.0021, 0.5062, 0.5896], ["Ga", 0.1679, 0.8372, 0.5856], ["Ga", 0.9988, 0.0025, 0.5875], ["Ga", 0.169, 0.3399, 0.5885], ["Ga", 0.3363, 0.6683, 0.591], ["Ga", 0.3348, 0.1677, 0.5901], ["Ga", 0.5046, 0.499, 0.59], ["Ga", 0.6647, 0.834, 0.5944], ["Ga", 0.5035, 0.0026, 0.5938], ["Ga", 0.6704, 0.3366, 0.5891], ["Ga", 0.8403, 0.6754, 0.593], ["Ga", 0.8402, 0.1747, 0.5922], ["N", 0.1696, 0.6686, 0.5764], ["N", 0.3396, 0.005, 0.577], ["N", 0.1692, 0.1709, 0.5772], ["N", 0.3394, 0.5031, 0.5771], ["N", 0.5019, 0.8364, 0.578], ["N", 0.5011, 0.3327, 0.576], ["N", 0.6714, 0.67, 0.5791], ["N", 0.8303, 0.0033, 0.5784], ["N", 0.6709, 0.1685, 0.5785], ["N", 0.8358, 0.5079, 0.5779], ["N", 0.9981, 0.8353, 0.5752], ["N", 0.001, 0.3382, 0.5762], ["Ga", 0.1675, 0.666, 0.5354], ["Ga", 0.3361, 0.0018, 0.5357], ["Ga", 0.1676, 0.1673, 0.5356], ["Ga", 0.3347, 0.501, 0.5358], ["Ga", 0.5007, 0.8342, 0.5369], ["Ga", 0.5, 0.3333, 0.5354], ["Ga", 0.6681, 0.6681, 0.537], ["Ga", 0.8312, 0.0001, 0.5365], ["Ga", 0.667, 0.1659, 0.5367], ["Ga", 0.8338, 0.5018, 0.5361], ["Ga", 0.9984, 0.8325, 0.5348], ["Ga", 0.9991, 0.3332, 0.5355], ["N", 0.0, 0.5, 0.5224], ["N", 0.1667, 0.8333, 0.5224], ["N", 0.0, 0.0, 0.5224], ["N", 0.1667, 0.3333, 0.5224], ["N", 0.3333, 0.6667, 0.5224], ["N", 0.3333, 0.1667, 0.5224], ["N", 0.5, 0.5, 0.5224], ["N", 0.6667, 0.8333, 0.5224], ["N", 0.5, 0.0, 0.5224], ["N", 0.6667, 0.3333, 0.5224], ["N", 0.8333, 0.6667, 0.5224], ["N", 0.8333, 0.1667, 0.5224], ["Ga", 0.0, 0.5, 0.4812], ["Ga", 0.1667, 0.8333, 0.4812], ["Ga", 0.0, 0.0, 0.4812], ["Ga", 0.1667, 0.3333, 0.4812], ["Ga", 0.3333, 0.6667, 0.4812], ["Ga", 0.3333, 0.1667, 0.4812], ["Ga", 0.5, 0.5, 0.4812], ["Ga", 0.6667, 0.8333, 0.4812], ["Ga", 0.5, 0.0, 0.4812], ["Ga", 0.6667, 0.3333, 0.4812], ["Ga", 0.8333, 0.6667, 0.4812], ["Ga", 0.8333, 0.1667, 0.4812], ["N", 0.1667, 0.6667, 0.4678], ["N", 0.3333, 1.0, 0.4678], ["N", 0.1667, 0.1667, 0.4678], ["N", 0.3333, 0.5, 0.4678], ["N", 0.5, 0.8333, 0.4678], ["N", 0.5, 0.3333, 0.4678], ["N", 0.6667, 0.6667, 0.4678], ["N", 0.8333, 1.0, 0.4678], ["N", 0.6667, 0.1667, 0.4678], ["N", 0.8333, 0.5, 0.4678], ["N", 0.0, 0.8333, 0.4678], ["N", 1.0, 0.3333, 0.4678], ["Ga", 0.1667, 0.6667, 0.4266], ["Ga", 0.3333, 1.0, 0.4266], ["Ga", 0.1667, 0.1667, 0.4266], ["Ga", 0.3333, 0.5, 0.4266], ["Ga", 0.5, 0.8333, 0.4266], ["Ga", 0.5, 0.3333, 0.4266], ["Ga", 0.6667, 0.6667, 0.4266], ["Ga", 0.8333, 1.0, 0.4266], ["Ga", 0.6667, 0.1667, 0.4266], ["Ga", 0.8333, 0.5, 0.4266], ["Ga", 0.0, 0.8333, 0.4266], ["Ga", 1.0, 0.3333, 0.4266], ["N", 0.0, 0.5, 0.4131], ["N", 0.1667, 0.8333, 0.4131], ["N", 0.0, 0.0, 0.4131], ["N", 0.1667, 0.3333, 0.4131], ["N", 0.3333, 0.6667, 0.4131], ["N", 0.3333, 0.1667, 0.4131], ["N", 0.5, 0.5, 0.4131], ["N", 0.6667, 0.8333, 0.4131], ["N", 0.5, 0.0, 0.4131], ["N", 0.6667, 0.3333, 0.4131], ["N", 0.8333, 0.6667, 0.4131], ["N", 0.8333, 0.1667, 0.4131], ["Ga", 0.0, 0.5, 0.3719], ["Ga", 0.1667, 0.8333, 0.3719], ["Ga", 0.0, 0.0, 0.3719], ["Ga", 0.1667, 0.3333, 0.3719], ["Ga", 0.3333, 0.6667, 0.3719], ["Ga", 0.3333, 0.1667, 0.3719], ["Ga", 0.5, 0.5, 0.3719], ["Ga", 0.6667, 0.8333, 0.3719], ["Ga", 0.5, 0.0, 0.3719], ["Ga", 0.6667, 0.3333, 0.3719], ["Ga", 0.8333, 0.6667, 0.3719], ["Ga", 0.8333, 0.1667, 0.3719], ["N", 0.1667, 0.6667, 0.3584], ["N", 0.3333, 1.0, 0.3584], ["N", 0.1667, 0.1667, 0.3584], ["N", 0.3333, 0.5, 0.3584], ["N", 0.5, 0.8333, 0.3584], ["N", 0.5, 0.3333, 0.3584], ["N", 0.6667, 0.6667, 0.3584], ["N", 0.8333, 1.0, 0.3584], ["N", 0.6667, 0.1667, 0.3584], ["N", 0.8333, 0.5, 0.3584], ["N", 0.0, 0.8333, 0.3584], ["N", 1.0, 0.3333, 0.3584], ["H", 0.3333, 1.0, 0.337], ["H", 0.1667, 0.1667, 0.337], ["H", 0.3333, 0.5, 0.337], ["H", 0.5, 0.8333, 0.337], ["H", 0.6667, 0.6667, 0.337], ["H", 0.6667, 0.1667, 0.337], ["H", 0.8333, 0.5, 0.337], ["H", 0.0, 0.8333, 0.337], ["H", 1.0, 0.3333, 0.337], ["Ga", 0.9989, 0.5016, 0.999], ["Ga", 0.1641, 0.8326, 0.0045], ["Ga", 0.9981, 0.9991, 0.002], ["Ga", 0.1678, 0.3339, 0.9985], ["Ga", 0.3315, 0.6694, 0.0015], ["Ga", 0.3323, 0.1675, 0.9995], ["Ga", 0.4961, 0.4989, 0.0016], ["Ga", 0.6606, 0.8306, 0.0003], ["Ga", 0.5008, 0.0019, 0.9998], ["Ga", 0.6654, 0.3333, 0.0035], ["Ga", 0.8302, 0.6652, 0.0021], ["Ga", 0.8298, 0.1663, 0.9989], ["N", 0.1626, 0.6653, 0.0149], ["N", 0.3328, 0.0012, 0.0127], ["N", 0.1651, 0.1668, 0.0134], ["N", 0.3299, 0.5014, 0.0136], ["N", 0.4967, 0.8359, 0.014], ["N", 0.4974, 0.332, 0.0145], ["N", 0.6639, 0.6646, 0.0139], ["N", 0.8307, 0.0008, 0.0126], ["N", 0.6665, 0.1655, 0.0145], ["N", 0.8344, 0.5009, 0.0139], ["N", 0.997, 0.832, 0.0153], ["N", 0.9993, 0.3332, 0.0111], ["Ga", 0.166, 0.6656, 0.0555], ["Ga", 0.3346, 0.0013, 0.0548], ["Ga", 0.167, 0.1673, 0.0546], ["Ga", 0.3325, 0.4999, 0.0548], ["Ga", 0.4997, 0.834, 0.0549], ["Ga", 0.4994, 0.3331, 0.0553], ["Ga", 0.6661, 0.6664, 0.0551], ["Ga", 0.8326, 0.0004, 0.0544], ["Ga", 0.667, 0.1658, 0.0552], ["Ga", 0.8344, 0.5005, 0.0552], ["Ga", 0.9993, 0.8332, 0.056], ["Ga", 0.0001, 0.3332, 0.0538], ["N", 0.0, 0.5, 0.0681], ["N", 0.1667, 0.8333, 0.0681], ["N", 0.0, 0.0, 0.0681], ["N", 0.1667, 0.3333, 0.0681], ["N", 0.3333, 0.6667, 0.0681], ["N", 0.3333, 0.1667, 0.0681], ["N", 0.5, 0.5, 0.0681], ["N", 0.6667, 0.8333, 0.0681], ["N", 0.5, 0.0, 0.0681], ["N", 0.6667, 0.3333, 0.0681], ["N", 0.8333, 0.6667, 0.0681], ["N", 0.8333, 0.1667, 0.0681], ["Ga", 0.0, 0.5, 0.1093], ["Ga", 0.1667, 0.8333, 0.1093], ["Ga", 0.0, 0.0, 0.1093], ["Ga", 0.1667, 0.3333, 0.1093], ["Ga", 0.3333, 0.6667, 0.1093], ["Ga", 0.3333, 0.1667, 0.1093], ["Ga", 0.5, 0.5, 0.1093], ["Ga", 0.6667, 0.8333, 0.1093], ["Ga", 0.5, 0.0, 0.1093], ["Ga", 0.6667, 0.3333, 0.1093], ["Ga", 0.8333, 0.6667, 0.1093], ["Ga", 0.8333, 0.1667, 0.1093], ["N", 0.1667, 0.6667, 0.1228], ["N", 0.3333, 1.0, 0.1228], ["N", 0.1667, 0.1667, 0.1228], ["N", 0.3333, 0.5, 0.1228], ["N", 0.5, 0.8333, 0.1228], ["N", 0.5, 0.3333, 0.1228], ["N", 0.6667, 0.6667, 0.1228], ["N", 0.8333, 1.0, 0.1228], ["N", 0.6667, 0.1667, 0.1228], ["N", 0.8333, 0.5, 0.1228], ["N", 0.0, 0.8333, 0.1228], ["N", 1.0, 0.3333, 0.1228], ["Ga", 0.1667, 0.6667, 0.164], ["Ga", 0.3333, 1.0, 0.164], ["Ga", 0.1667, 0.1667, 0.164], ["Ga", 0.3333, 0.5, 0.164], ["Ga", 0.5, 0.8333, 0.164], ["Ga", 0.5, 0.3333, 0.164], ["Ga", 0.6667, 0.6667, 0.164], ["Ga", 0.8333, 1.0, 0.164], ["Ga", 0.6667, 0.1667, 0.164], ["Ga", 0.8333, 0.5, 0.164], ["Ga", 0.0, 0.8333, 0.164], ["Ga", 1.0, 0.3333, 0.164], ["N", 0.0, 0.5, 0.1775], ["N", 0.1667, 0.8333, 0.1775], ["N", 0.0, 0.0, 0.1775], ["N", 0.1667, 0.3333, 0.1775], ["N", 0.3333, 0.6667, 0.1775], ["N", 0.3333, 0.1667, 0.1775], ["N", 0.5, 0.5, 0.1775], ["N", 0.6667, 0.8333, 0.1775], ["N", 0.5, 0.0, 0.1775], ["N", 0.6667, 0.3333, 0.1775], ["N", 0.8333, 0.6667, 0.1775], ["N", 0.8333, 0.1667, 0.1775], ["Ga", 0.0, 0.5, 0.2187], ["Ga", 0.1667, 0.8333, 0.2187], ["Ga", 0.0, 0.0, 0.2187], ["Ga", 0.1667, 0.3333, 0.2187], ["Ga", 0.3333, 0.6667, 0.2187], ["Ga", 0.3333, 0.1667, 0.2187], ["Ga", 0.5, 0.5, 0.2187], ["Ga", 0.6667, 0.8333, 0.2187], ["Ga", 0.5, 0.0, 0.2187], ["Ga", 0.6667, 0.3333, 0.2187], ["Ga", 0.8333, 0.6667, 0.2187], ["Ga", 0.8333, 0.1667, 0.2187], ["N", 0.1667, 0.6667, 0.2321], ["N", 0.3333, 1.0, 0.2321], ["N", 0.1667, 0.1667, 0.2321], ["N", 0.3333, 0.5, 0.2321], ["N", 0.5, 0.8333, 0.2321], ["N", 0.5, 0.3333, 0.2321], ["N", 0.6667, 0.6667, 0.2321], ["N", 0.8333, 1.0, 0.2321], ["N", 0.6667, 0.1667, 0.2321], ["N", 0.8333, 0.5, 0.2321], ["N", 0.0, 0.8333, 0.2321], ["N", 1.0, 0.3333, 0.2321], ["H", 0.3333, 1.0, 0.2536], ["H", 0.1667, 0.1667, 0.2536], ["H", 0.3333, 0.5, 0.2536], ["H", 0.5, 0.8333, 0.2536], ["H", 0.6667, 0.6667, 0.2536], ["H", 0.6667, 0.1667, 0.2536], ["H", 0.8333, 0.5, 0.2536], ["H", 0.0, 0.8333, 0.2536], ["H", 1.0, 0.3333, 0.2536], ["O", 0.8383, 0.3993, 0.7085], ["Nd", 0.7795, 0.5017, 0.6708], ["O", 0.1099, 0.9428, 0.6687], ["Nd", 0.688, 0.3021, 0.8593], ["O", 0.7741, 0.8112, 0.8207], ["O", 0.0981, 0.9465, 0.7287], ["O", 0.2091, 0.7194, 0.9178], ["O", 0.5774, 0.2996, 0.8069], ["O", 0.6498, 0.8204, 0.6325], ["O", 0.1635, 0.4022, 0.8976], ["O", 0.5079, 0.4663, 0.6292], ["O", 0.1137, 0.3555, 0.8284], ["O", 0.3332, 0.3074, 0.8108], ["O", 0.3034, 0.6866, 0.9636], ["Si", 0.4275, 0.2464, 0.8231], ["O", 0.1943, 0.329, 0.9596], ["O", 0.3632, 0.2516, 0.7311], ["Si", 0.0605, 0.7934, 0.7173], ["O", 0.0209, 0.4109, 0.763], ["Nd", 0.2241, 0.0731, 0.7737], ["O", 0.8509, 0.6807, 0.9623], ["O", 0.3324, 0.9439, 0.7445], ["O", 0.465, 0.2994, 0.8558], ["O", 0.5216, 0.0468, 0.9611], ["O", 0.9549, 0.8361, 0.8661], ["Si", 0.5929, 0.9413, 0.877], ["Nd", 0.9308, 0.0537, 0.7351], ["O", 0.8387, 0.1556, 0.7046], ["O", 0.2868, 0.6758, 0.7556], ["Si", 0.7775, 0.7635, 0.7031], ["O", 0.9929, 0.4912, 0.6289], ["O", 0.1272, 0.1986, 0.7082], ["Nd", 0.1742, 0.8561, 0.8359], ["O", 0.632, 0.8103, 0.9633], ["O", 0.6351, 0.5524, 0.7876], ["O", 0.1491, 0.7501, 0.6955], ["Si", 0.0177, 0.3678, 0.641], ["O", 0.6324, 0.6649, 0.9078], ["O", 0.3348, 0.379, 0.6827], ["Nd", 0.7569, 0.8813, 0.9265], ["O", 0.9198, 0.0904, 0.8313], ["O", 0.476, 0.8136, 0.6805], ["O", 0.652, 0.2097, 0.9171], ["O", 0.0265, 0.0732, 0.8986], ["O", 0.5006, 0.9973, 0.6326], ["O", 0.3247, 0.6549, 0.6294], ["Si", 0.1631, 0.6749, 0.9495], ["Nd", 0.3003, 0.8142, 0.6545], ["Nd", 0.2577, 0.3213, 0.8632], ["O", 0.602, 0.1416, 0.7051], ["O", 0.1471, 0.3504, 0.6271], ["Nd", 0.4696, 0.6148, 0.6615], ["O", 0.7364, 0.4861, 0.8868], ["O", 0.5283, 0.042, 0.8707], ["O", 0.8083, 0.4477, 0.7785], ["O", 0.0254, 0.5342, 0.96], ["O", 0.3803, 0.3594, 0.9162], ["O", 0.8865, 0.7117, 0.6339], ["Nd", 0.6848, 0.9984, 0.6643], ["O", 0.2102, 0.9876, 0.8858], ["Si", 0.0292, 0.8663, 0.6398], ["O", 0.1153, 0.1949, 0.768], ["Si", 0.3337, 0.3253, 0.9488], ["Si", 0.9926, 0.8216, 0.9522], ["O", 0.3519, 0.1921, 0.6301], ["Si", 0.7595, 0.2334, 0.7169], ["O", 0.8784, 0.2112, 0.6325], ["O", 0.7514, 0.0195, 0.8888], ["O", 0.3406, 0.0791, 0.8207], ["O", 0.6515, 0.341, 0.6276], ["O", 0.5668, 0.8284, 0.8523], ["O", 0.7721, 0.5166, 0.8303], ["Si", 0.9019, 0.9629, 0.8103], ["Nd", 0.6534, 0.4807, 0.928], ["O", 0.9856, 0.8313, 0.9187], ["Si", 0.9479, 0.2499, 0.8306], ["Nd", 0.9511, 0.2417, 0.9064], ["Si", 0.2388, 0.7901, 0.7598], ["O", 0.6649, 0.6276, 0.6856], ["O", 0.4036, 0.5696, 0.864], ["Nd", 0.7144, 0.6614, 0.8578], ["O", 0.0586, 0.3926, 0.6736], ["O", 0.8021, 0.1693, 0.9588], ["Nd", 0.3722, 0.6039, 0.9129], ["O", 0.8358, 0.9133, 0.688], ["O", 0.7624, 0.2186, 0.7519], ["Si", 0.0472, 0.9411, 0.8908], ["O", 0.294, 0.7357, 0.8501], ["O", 0.2103, 0.8244, 0.7913], ["O", 0.424, 0.6496, 0.8108], ["O", 0.7341, 0.7851, 0.7345], ["Si", 0.4094, 0.6932, 0.8424], ["O", 0.8925, 0.2796, 0.8605], ["O", 0.5047, 0.8518, 0.9055], ["Si", 0.6656, 0.1871, 0.95], ["Nd", 0.2356, 0.4293, 0.7829], ["Si", 0.8634, 0.3376, 0.7745], ["Nd", 0.1122, 0.5215, 0.7184], ["Si", 0.7016, 0.4639, 0.7993], ["O", 0.0024, 0.9876, 0.6262], ["Nd", 0.131, 0.176, 0.6608], ["O", 0.2839, 0.4506, 0.7329], ["O", 0.6809, 0.3283, 0.9649], ["O", 0.1508, 0.8488, 0.6237], ["Si", 0.5034, 0.3209, 0.6404], ["O", 0.8545, 0.2692, 0.8059], ["O", 0.0468, 0.9604, 0.8089], ["Nd", 0.3855, 0.9805, 0.9118], ["O", 0.0767, 0.7098, 0.7449], ["O", 0.5355, 0.3171, 0.6733], ["O", 0.4703, 0.4671, 0.9633], ["O", 0.1338, 0.8097, 0.9625], ["Nd", 0.627, 0.7468, 0.7787], ["O", 0.8335, 0.9732, 0.7806], ["O", 0.3342, 0.1863, 0.9606], ["Nd", 0.3815, 0.0895, 0.7052], ["O", 0.8981, 0.7119, 0.7058], ["O", 0.9915, 0.9582, 0.9639], ["Si", 0.2853, 0.327, 0.715]]}, "structure_after_r2scan": {"lattice_angstrom": [[9.567, 5.524, 0.0], [-9.567, 5.524, 0.0], [0.0, 0.0, 47.508]], "sites_fractional": [["Ga", 0.0002, 0.5017, 0.5904], ["Ga", 0.1667, 0.835, 0.5877], ["Ga", 0.9982, 0.0003, 0.5872], ["Ga", 0.1667, 0.3354, 0.5886], ["Ga", 0.3361, 0.663, 0.5915], ["Ga", 0.3336, 0.1648, 0.59], ["Ga", 0.5025, 0.4948, 0.5903], ["Ga", 0.6634, 0.829, 0.5945], ["Ga", 0.5052, 0.0002, 0.5933], ["Ga", 0.6699, 0.335, 0.589], ["Ga", 0.8397, 0.673, 0.5934], ["Ga", 0.8379, 0.1706, 0.5927], ["N", 0.1688, 0.6663, 0.5774], ["N", 0.3384, 0.0014, 0.5773], ["N", 0.1689, 0.1685, 0.5767], ["N", 0.3375, 0.4984, 0.577], ["N", 0.5006, 0.8322, 0.5779], ["N", 0.5003, 0.3297, 0.5759], ["N", 0.6697, 0.6653, 0.5789], ["N", 0.8289, 0.0003, 0.5783], ["N", 0.6709, 0.1672, 0.5782], ["N", 0.8358, 0.5057, 0.5778], ["N", 0.9989, 0.8329, 0.5754], ["N", 0.9991, 0.3347, 0.5762], ["Ga", 0.1673, 0.666, 0.5362], ["Ga", 0.3354, 0.0008, 0.5362], ["Ga", 0.1677, 0.1673, 0.5356], ["Ga", 0.3345, 0.5005, 0.536], ["Ga", 0.5005, 0.8335, 0.5371], ["Ga", 0.4999, 0.3331, 0.5355], ["Ga", 0.6679, 0.6674, 0.5372], ["Ga", 0.8308, 0.9998, 0.5368], ["Ga", 0.6671, 0.1658, 0.5368], ["Ga", 0.834, 0.5019, 0.5364], ["Ga", 0.9989, 0.8321, 0.5352], ["Ga", 0.9988, 0.3329, 0.5357], ["N", 0.0, 0.5, 0.5224], ["N", 0.1667, 0.8333, 0.5224], ["N", 0.0, 0.0, 0.5224], ["N", 0.1667, 0.3333, 0.5224], ["N", 0.3333, 0.6667, 0.5224], ["N", 0.3333, 0.1667, 0.5224], ["N", 0.5, 0.5, 0.5224], ["N", 0.6667, 0.8333, 0.5224], ["N", 0.5, 0.0, 0.5224], ["N", 0.6667, 0.3333, 0.5224], ["N", 0.8333, 0.6667, 0.5224], ["N", 0.8333, 0.1667, 0.5224], ["Ga", 0.0, 0.5, 0.4812], ["Ga", 0.1667, 0.8333, 0.4812], ["Ga", 0.0, 0.0, 0.4812], ["Ga", 0.1667, 0.3333, 0.4812], ["Ga", 0.3333, 0.6667, 0.4812], ["Ga", 0.3333, 0.1667, 0.4812], ["Ga", 0.5, 0.5, 0.4812], ["Ga", 0.6667, 0.8333, 0.4812], ["Ga", 0.5, 0.0, 0.4812], ["Ga", 0.6667, 0.3333, 0.4812], ["Ga", 0.8333, 0.6667, 0.4812], ["Ga", 0.8333, 0.1667, 0.4812], ["N", 0.1667, 0.6667, 0.4678], ["N", 0.3333, 1.0, 0.4678], ["N", 0.1667, 0.1667, 0.4678], ["N", 0.3333, 0.5, 0.4678], ["N", 0.5, 0.8333, 0.4678], ["N", 0.5, 0.3333, 0.4678], ["N", 0.6667, 0.6667, 0.4678], ["N", 0.8333, 1.0, 0.4678], ["N", 0.6667, 0.1667, 0.4678], ["N", 0.8333, 0.5, 0.4678], ["N", 0.0, 0.8333, 0.4678], ["N", 1.0, 0.3333, 0.4678], ["Ga", 0.1667, 0.6667, 0.4266], ["Ga", 0.3333, 1.0, 0.4266], ["Ga", 0.1667, 0.1667, 0.4266], ["Ga", 0.3333, 0.5, 0.4266], ["Ga", 0.5, 0.8333, 0.4266], ["Ga", 0.5, 0.3333, 0.4266], ["Ga", 0.6667, 0.6667, 0.4266], ["Ga", 0.8333, 1.0, 0.4266], ["Ga", 0.6667, 0.1667, 0.4266], ["Ga", 0.8333, 0.5, 0.4266], ["Ga", 0.0, 0.8333, 0.4266], ["Ga", 1.0, 0.3333, 0.4266], ["N", 0.0, 0.5, 0.4131], ["N", 0.1667, 0.8333, 0.4131], ["N", 0.0, 0.0, 0.4131], ["N", 0.1667, 0.3333, 0.4131], ["N", 0.3333, 0.6667, 0.4131], ["N", 0.3333, 0.1667, 0.4131], ["N", 0.5, 0.5, 0.4131], ["N", 0.6667, 0.8333, 0.4131], ["N", 0.5, 0.0, 0.4131], ["N", 0.6667, 0.3333, 0.4131], ["N", 0.8333, 0.6667, 0.4131], ["N", 0.8333, 0.1667, 0.4131], ["Ga", 0.0, 0.5, 0.3719], ["Ga", 0.1667, 0.8333, 0.3719], ["Ga", 0.0, 0.0, 0.3719], ["Ga", 0.1667, 0.3333, 0.3719], ["Ga", 0.3333, 0.6667, 0.3719], ["Ga", 0.3333, 0.1667, 0.3719], ["Ga", 0.5, 0.5, 0.3719], ["Ga", 0.6667, 0.8333, 0.3719], ["Ga", 0.5, 0.0, 0.3719], ["Ga", 0.6667, 0.3333, 0.3719], ["Ga", 0.8333, 0.6667, 0.3719], ["Ga", 0.8333, 0.1667, 0.3719], ["N", 0.1667, 0.6667, 0.3584], ["N", 0.3333, 1.0, 0.3584], ["N", 0.1667, 0.1667, 0.3584], ["N", 0.3333, 0.5, 0.3584], ["N", 0.5, 0.8333, 0.3584], ["N", 0.5, 0.3333, 0.3584], ["N", 0.6667, 0.6667, 0.3584], ["N", 0.8333, 1.0, 0.3584], ["N", 0.6667, 0.1667, 0.3584], ["N", 0.8333, 0.5, 0.3584], ["N", 0.0, 0.8333, 0.3584], ["N", 1.0, 0.3333, 0.3584], ["H", 0.3333, 1.0, 0.337], ["H", 0.1667, 0.1667, 0.337], ["H", 0.3333, 0.5, 0.337], ["H", 0.5, 0.8333, 0.337], ["H", 0.6667, 0.6667, 0.337], ["H", 0.6667, 0.1667, 0.337], ["H", 0.8333, 0.5, 0.337], ["H", 0.0, 0.8333, 0.337], ["H", 1.0, 0.3333, 0.337], ["Ga", 0.0002, 0.502, 0.9983], ["Ga", 0.1647, 0.8319, 0.0034], ["Ga", 1.0, 0.0003, 0.0011], ["Ga", 0.1675, 0.3337, 0.9983], ["Ga", 0.333, 0.6696, 0.001], ["Ga", 0.3328, 0.1671, 0.9994], ["Ga", 0.4971, 0.4989, 0.0002], ["Ga", 0.6609, 0.8312, 0.0], ["Ga", 0.4996, 0.9991, 0.9991], ["Ga", 0.6653, 0.333, 0.0017], ["Ga", 0.831, 0.6667, 0.0003], ["Ga", 0.8293, 0.1657, 0.9974], ["N", 0.1631, 0.6655, 0.0147], ["N", 0.3325, 0.0003, 0.0126], ["N", 0.166, 0.1675, 0.0134], ["N", 0.3311, 0.5011, 0.0132], ["N", 0.497, 0.8356, 0.0143], ["N", 0.4987, 0.3325, 0.0141], ["N", 0.6646, 0.6642, 0.0134], ["N", 0.8323, 0.0018, 0.0122], ["N", 0.6663, 0.1653, 0.0137], ["N", 0.8342, 0.5013, 0.0128], ["N", 0.9981, 0.8321, 0.0146], ["N", 0.9986, 0.3326, 0.0108], ["Ga", 0.1661, 0.6658, 0.0552], ["Ga", 0.3344, 0.001, 0.0545], ["Ga", 0.1669, 0.1673, 0.0544], ["Ga", 0.3329, 0.5, 0.0544], ["Ga", 0.4995, 0.834, 0.0548], ["Ga", 0.4997, 0.3333, 0.0548], ["Ga", 0.6662, 0.6661, 0.0545], ["Ga", 0.8329, 0.0008, 0.054], ["Ga", 0.6669, 0.1659, 0.0545], ["Ga", 0.8341, 0.5006, 0.0544], ["Ga", 0.9993, 0.8331, 0.0554], ["Ga", 0.9998, 0.3329, 0.0534], ["N", 0.0, 0.5, 0.0681], ["N", 0.1667, 0.8333, 0.0681], ["N", 0.0, 0.0, 0.0681], ["N", 0.1667, 0.3333, 0.0681], ["N", 0.3333, 0.6667, 0.0681], ["N", 0.3333, 0.1667, 0.0681], ["N", 0.5, 0.5, 0.0681], ["N", 0.6667, 0.8333, 0.0681], ["N", 0.5, 0.0, 0.0681], ["N", 0.6667, 0.3333, 0.0681], ["N", 0.8333, 0.6667, 0.0681], ["N", 0.8333, 0.1667, 0.0681], ["Ga", 0.0, 0.5, 0.1093], ["Ga", 0.1667, 0.8333, 0.1093], ["Ga", 0.0, 0.0, 0.1093], ["Ga", 0.1667, 0.3333, 0.1093], ["Ga", 0.3333, 0.6667, 0.1093], ["Ga", 0.3333, 0.1667, 0.1093], ["Ga", 0.5, 0.5, 0.1093], ["Ga", 0.6667, 0.8333, 0.1093], ["Ga", 0.5, 0.0, 0.1093], ["Ga", 0.6667, 0.3333, 0.1093], ["Ga", 0.8333, 0.6667, 0.1093], ["Ga", 0.8333, 0.1667, 0.1093], ["N", 0.1667, 0.6667, 0.1228], ["N", 0.3333, 1.0, 0.1228], ["N", 0.1667, 0.1667, 0.1228], ["N", 0.3333, 0.5, 0.1228], ["N", 0.5, 0.8333, 0.1228], ["N", 0.5, 0.3333, 0.1228], ["N", 0.6667, 0.6667, 0.1228], ["N", 0.8333, 1.0, 0.1228], ["N", 0.6667, 0.1667, 0.1228], ["N", 0.8333, 0.5, 0.1228], ["N", 0.0, 0.8333, 0.1228], ["N", 1.0, 0.3333, 0.1228], ["Ga", 0.1667, 0.6667, 0.164], ["Ga", 0.3333, 1.0, 0.164], ["Ga", 0.1667, 0.1667, 0.164], ["Ga", 0.3333, 0.5, 0.164], ["Ga", 0.5, 0.8333, 0.164], ["Ga", 0.5, 0.3333, 0.164], ["Ga", 0.6667, 0.6667, 0.164], ["Ga", 0.8333, 1.0, 0.164], ["Ga", 0.6667, 0.1667, 0.164], ["Ga", 0.8333, 0.5, 0.164], ["Ga", 0.0, 0.8333, 0.164], ["Ga", 1.0, 0.3333, 0.164], ["N", 0.0, 0.5, 0.1775], ["N", 0.1667, 0.8333, 0.1775], ["N", 0.0, 0.0, 0.1775], ["N", 0.1667, 0.3333, 0.1775], ["N", 0.3333, 0.6667, 0.1775], ["N", 0.3333, 0.1667, 0.1775], ["N", 0.5, 0.5, 0.1775], ["N", 0.6667, 0.8333, 0.1775], ["N", 0.5, 0.0, 0.1775], ["N", 0.6667, 0.3333, 0.1775], ["N", 0.8333, 0.6667, 0.1775], ["N", 0.8333, 0.1667, 0.1775], ["Ga", 0.0, 0.5, 0.2187], ["Ga", 0.1667, 0.8333, 0.2187], ["Ga", 0.0, 0.0, 0.2187], ["Ga", 0.1667, 0.3333, 0.2187], ["Ga", 0.3333, 0.6667, 0.2187], ["Ga", 0.3333, 0.1667, 0.2187], ["Ga", 0.5, 0.5, 0.2187], ["Ga", 0.6667, 0.8333, 0.2187], ["Ga", 0.5, 0.0, 0.2187], ["Ga", 0.6667, 0.3333, 0.2187], ["Ga", 0.8333, 0.6667, 0.2187], ["Ga", 0.8333, 0.1667, 0.2187], ["N", 0.1667, 0.6667, 0.2321], ["N", 0.3333, 1.0, 0.2321], ["N", 0.1667, 0.1667, 0.2321], ["N", 0.3333, 0.5, 0.2321], ["N", 0.5, 0.8333, 0.2321], ["N", 0.5, 0.3333, 0.2321], ["N", 0.6667, 0.6667, 0.2321], ["N", 0.8333, 1.0, 0.2321], ["N", 0.6667, 0.1667, 0.2321], ["N", 0.8333, 0.5, 0.2321], ["N", 0.0, 0.8333, 0.2321], ["N", 1.0, 0.3333, 0.2321], ["H", 0.3333, 1.0, 0.2536], ["H", 0.1667, 0.1667, 0.2536], ["H", 0.3333, 0.5, 0.2536], ["H", 0.5, 0.8333, 0.2536], ["H", 0.6667, 0.6667, 0.2536], ["H", 0.6667, 0.1667, 0.2536], ["H", 0.8333, 0.5, 0.2536], ["H", 0.0, 0.8333, 0.2536], ["H", 1.0, 0.3333, 0.2536], ["O", 0.838, 0.3754, 0.709], ["Nd", 0.7748, 0.4726, 0.6718], ["O", 0.0873, 0.9444, 0.6697], ["Nd", 0.6895, 0.2812, 0.8562], ["O", 0.7666, 0.7671, 0.8171], ["O", 0.0841, 0.9244, 0.7313], ["O", 0.2127, 0.7061, 0.9167], ["O", 0.568, 0.2641, 0.8084], ["O", 0.6495, 0.8086, 0.6322], ["O", 0.1507, 0.3786, 0.8948], ["O", 0.4977, 0.4561, 0.6293], ["O", 0.0978, 0.3064, 0.8285], ["O", 0.3226, 0.2674, 0.8126], ["O", 0.3063, 0.6888, 0.9636], ["Si", 0.4155, 0.2026, 0.8244], ["O", 0.1911, 0.3271, 0.9594], ["O", 0.3575, 0.2257, 0.7311], ["Si", 0.0746, 0.7959, 0.7133], ["O", 0.0142, 0.3797, 0.7653], ["Nd", 0.2122, 0.0401, 0.7744], ["O", 0.8527, 0.6928, 0.9607], ["O", 0.3302, 0.9243, 0.748], ["O", 0.4502, 0.2472, 0.8575], ["O", 0.5158, 0.0357, 0.9603], ["O", 0.9621, 0.812, 0.8643], ["Si", 0.6058, 0.9098, 0.8755], ["Nd", 0.9309, 0.0234, 0.7341], ["O", 0.8491, 0.138, 0.7047], ["O", 0.2764, 0.6473, 0.7549], ["Si", 0.7833, 0.7383, 0.7014], ["O", 0.9848, 0.4767, 0.6293], ["O", 0.1246, 0.1814, 0.7073], ["Nd", 0.1663, 0.8204, 0.8335], ["O", 0.6262, 0.8124, 0.9636], ["O", 0.6098, 0.5021, 0.7831], ["O", 0.2095, 0.8286, 0.6935], ["Si", 0.0115, 0.3544, 0.6419], ["O", 0.6168, 0.6229, 0.9055], ["O", 0.3378, 0.3744, 0.6843], ["Nd", 0.7363, 0.8242, 0.9264], ["O", 0.8896, 0.0434, 0.8298], ["O", 0.4827, 0.8013, 0.6801], ["O", 0.6289, 0.1899, 0.9162], ["O", 0.0645, 0.0781, 0.8888], ["O", 0.5104, 0.9931, 0.6318], ["O", 0.3274, 0.6409, 0.6297], ["Si", 0.1669, 0.6732, 0.9487], ["Nd", 0.3214, 0.8144, 0.6525], ["Nd", 0.252, 0.2924, 0.8622], ["O", 0.6104, 0.117, 0.7024], ["O", 0.1367, 0.3337, 0.6269], ["Nd", 0.4789, 0.6075, 0.6623], ["O", 0.7373, 0.4611, 0.8845], ["O", 0.5566, 0.0227, 0.8691], ["O", 0.7952, 0.4129, 0.7781], ["O", 0.0284, 0.5354, 0.9598], ["O", 0.3672, 0.3449, 0.9157], ["O", 0.887, 0.7097, 0.6329], ["Nd", 0.6925, 0.9842, 0.6656], ["O", 0.217, 0.9519, 0.8837], ["Si", 0.0259, 0.865, 0.6404], ["O", 0.1077, 0.1658, 0.7674], ["Si", 0.3293, 0.3212, 0.949], ["Si", 0.9998, 0.8293, 0.9509], ["O", 0.3501, 0.1858, 0.6298], ["Si", 0.7626, 0.2087, 0.7168], ["O", 0.869, 0.1996, 0.6331], ["O", 0.761, 0.9725, 0.8895], ["O", 0.3321, 0.0369, 0.8189], ["O", 0.6511, 0.3417, 0.6274], ["O", 0.5744, 0.7959, 0.8507], ["O", 0.7564, 0.4915, 0.8283], ["Si", 0.8889, 0.9254, 0.8082], ["Nd", 0.6167, 0.4266, 0.9224], ["O", 0.987, 0.841, 0.9174], ["Si", 0.9309, 0.2061, 0.8309], ["Nd", 0.9487, 0.2011, 0.9043], ["Si", 0.2276, 0.7609, 0.7582], ["O", 0.6685, 0.6015, 0.6844], ["O", 0.3946, 0.5397, 0.8618], ["Nd", 0.7277, 0.643, 0.8576], ["O", 0.0572, 0.3847, 0.6741], ["O", 0.799, 0.1683, 0.9572], ["Nd", 0.3513, 0.5751, 0.9082], ["O", 0.8182, 0.8851, 0.6875], ["O", 0.758, 0.189, 0.7517], ["Si", 0.0606, 0.928, 0.8871], ["O", 0.3022, 0.7172, 0.847], ["O", 0.1685, 0.778, 0.7882], ["O", 0.4245, 0.6201, 0.8084], ["O", 0.7485, 0.7506, 0.7339], ["Si", 0.4133, 0.6673, 0.8399], ["O", 0.877, 0.2358, 0.8612], ["O", 0.5061, 0.8209, 0.903], ["Si", 0.6572, 0.1765, 0.949], ["Nd", 0.2243, 0.3877, 0.7839], ["Si", 0.8536, 0.3051, 0.7754], ["Nd", 0.1026, 0.4805, 0.7216], ["Si", 0.684, 0.4283, 0.7978], ["O", 0.0078, 0.99, 0.6253], ["Nd", 0.1454, 0.1751, 0.6604], ["O", 0.2751, 0.4217, 0.7353], ["O", 0.6721, 0.3206, 0.963], ["O", 0.1547, 0.8489, 0.6261], ["Si", 0.501, 0.3143, 0.6409], ["O", 0.8408, 0.2394, 0.8074], ["O", 0.0386, 0.9327, 0.8082], ["Nd", 0.4009, 0.9587, 0.9074], ["O", 0.085, 0.6859, 0.736], ["O", 0.5338, 0.3021, 0.6733], ["O", 0.47, 0.4634, 0.9619], ["O", 0.1364, 0.8097, 0.9607], ["Nd", 0.6262, 0.7088, 0.7763], ["O", 0.8239, 0.9378, 0.7783], ["O", 0.3329, 0.1847, 0.9608], ["Nd", 0.3893, 0.0638, 0.7087], ["O", 0.9172, 0.7022, 0.6989], ["O", 0.0034, 0.9678, 0.9629], ["Si", 0.2823, 0.3046, 0.7158]]}, "definitions": "The barrier for holes is the channel's valence edge less the insulator's, and that for electrons is the insulator's conduction edge less the channel's. By our own rule, the glass's valence edge passes over one filled level for every 20 anions, which in oxides usually puts it 0.2 to 0.7 eV under the highest, and with nitrogen can put it further. Its conduction edge passes over up to as many empty levels that are spread over fewer than ten atoms.", "run_times": ["r²SCAN and HSE06 on the channel's crystal in our DFT code (4 atoms): 11 s on 16 vCPUs (Intel Xeon).", "melt, quench and vibrations of the glass with PET-MAD, 6 runs (99 atoms): 1,930 to 2,028 s each on 4 vCPUs (AMD EPYC).", "r²SCAN relaxation of the glass in our DFT code, 6 runs (99 atoms): 196 to 910 s each on 16 vCPUs (Intel Xeon).", "levels of the glass in our DFT code, once with HSE06 and twice with dielectric-dependent PBE0, 6 runs (99 atoms): 244 to 533 s each on 16 vCPUs (Intel Xeon).", "melt and quench of the insulator on the channel with PET-MAD, 10 runs (287 atoms): 905 to 2,246 s each on 16 vCPUs (AMD EPYC, Intel Xeon).", "r²SCAN relaxation of the stack in our DFT code, 10 runs (377 atoms): 560 to 1,309 s each on 16 vCPUs (Intel Xeon)."]}